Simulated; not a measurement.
{"series": "Loss of NMe2 from Ga(NMe2)Z2 as a radical, in the gas", "what_changes": "the ligand Z, which stays", "about": "These values are gathered from the members' own records, and the series may have further members that aren't given here. A pair of members is compared in the methods that have both. The methods disagree on it if two put it in opposite orders, each by more than any stated margin, and it's otherwise too close to tell if one is within that margin. Signs are counted likewise. A percentage is null where the mean size is within the margin. Agreement between methods doesn't show that they're right.", "quantities": [{"quantity": "the reaction's enthalpy at 298 K, in kJ/mol", "methods_and_checks": ["Single points, in Gaussian bases, on PBE0-D3(BJ) structures, with shared vibrational and spin–orbit terms. CCSD(T) is in a triple-zeta basis, with MP2's correction to quadruple zeta. A member may never have been made. The check that follows covers only the members that are marked as within it. On 36 measured main-group bond enthalpies (nearly all to H, halogens or alkyls, and none of them to Ga or In), ωB97M-V is off by a mean of 10 kJ/mol (3.1%), and passes the marks that were set beforehand."], "members": [{"member": "GaH2(NMe2) (Z = H)", "ωB97M-V": 334.8, "PBE0-D3(BJ)": 324.2, "r²SCAN-D4": 316.9, "ωB97M(2)": 348.4, "CCSD(T)": 350.5}, {"member": "GaMe2(NMe2) (Z = Me)", "ωB97M-V": 333.3, "PBE0-D3(BJ)": 320.5, "r²SCAN-D4": 311.5, "ωB97M(2)": 345.0, "CCSD(T)": 347.7}, {"member": "GaCl2(NMe2) (Z = Cl)", "ωB97M-V": 306.5, "PBE0-D3(BJ)": 294.1, "r²SCAN-D4": 283.3, "ωB97M(2)": 320.4, "CCSD(T)": 324.1}, {"member": "Ga(NH2)2(NMe2) (Z = NH2, amido)", "ωB97M-V": 313.9, "PBE0-D3(BJ)": 300.1, "r²SCAN-D4": 285.8, "ωB97M(2)": 323.0, "CCSD(T)": 326.9}, {"member": "Ga(NMe2)3 (Z = NMe2, dimethylamido)", "ωB97M-V": 309.8, "PBE0-D3(BJ)": 293.3, "r²SCAN-D4": 276.2, "ωB97M(2)": 317.2, "CCSD(T)": 320.3}, {"member": "Ga(NMe2)(OH)2 (Z = OH, hydroxo)", "ωB97M-V": 300.4, "PBE0-D3(BJ)": 287.6, "r²SCAN-D4": 273.1, "ωB97M(2)": 310.8, "CCSD(T)": 317.5}, {"member": "Ga(NMe2)(OiPr)2 (Z = OiPr, isopropoxo)", "ωB97M-V": 304.2, "PBE0-D3(BJ)": 287.1, "r²SCAN-D4": 271.5, "ωB97M(2)": 314.4, "CCSD(T)": 320.4}], "agreement": {"margin": 4.0, "all methods": {"on_each_member's_sign": {"agree": 7, "disagree": 0}, "on_each_pair's_order": {"agree": 14, "disagree": 0, "too_close_to_tell": 7}}, "PBE0-D3(BJ) against ωB97M-V": {"on_each_member's_sign": {"agree": 7, "disagree": 0}, "on_each_pair's_order": {"agree": 17, "disagree": 0, "too_close_to_tell": 4}, "mean_difference": -13.7, "mean_absolute_difference_as_percent_of_the_mean_size": 4.4, "mean_absolute_difference_in_changes_between_members_as_percent_of_their_mean_size": 17.0}, "r²SCAN-D4 against ωB97M-V": {"on_each_member's_sign": {"agree": 7, "disagree": 0}, "on_each_pair's_order": {"agree": 15, "disagree": 0, "too_close_to_tell": 6}, "mean_difference": -26.4, "mean_absolute_difference_as_percent_of_the_mean_size": 8.4, "mean_absolute_difference_in_changes_between_members_as_percent_of_their_mean_size": 43.7}, "ωB97M(2) against ωB97M-V": {"on_each_member's_sign": {"agree": 7, "disagree": 0}, "on_each_pair's_order": {"agree": 15, "disagree": 0, "too_close_to_tell": 6}, "mean_difference": 10.9, "mean_absolute_difference_as_percent_of_the_mean_size": 3.5, "mean_absolute_difference_in_changes_between_members_as_percent_of_their_mean_size": 17.8}, "CCSD(T) against ωB97M-V": {"on_each_member's_sign": {"agree": 7, "disagree": 0}, "on_each_pair's_order": {"agree": 14, "disagree": 0, "too_close_to_tell": 7}, "mean_difference": 14.9, "mean_absolute_difference_as_percent_of_the_mean_size": 4.7, "mean_absolute_difference_in_changes_between_members_as_percent_of_their_mean_size": 18.5}}}, {"quantity": "the length of the bond that breaks, in Å", "methods_and_checks": ["Relaxed in PBE0-D3(BJ), in the DFT code. On 33 measured gas-phase bond lengths, PBE0-D3(BJ) is off by a mean of 0.009 Å (0.5%), and passes the marks that were set beforehand."], "members": [{"member": "GaH2(NMe2) (Z = H)", "PBE0-D3(BJ)": 1.81}, {"member": "GaMe2(NMe2) (Z = Me)", "PBE0-D3(BJ)": 1.824}, {"member": "GaCl2(NMe2) (Z = Cl)", "PBE0-D3(BJ)": 1.785}, {"member": "Ga(NH2)2(NMe2) (Z = NH2, amido)", "PBE0-D3(BJ)": 1.81}, {"member": "Ga(NMe2)3 (Z = NMe2, dimethylamido)", "PBE0-D3(BJ)": 1.816}, {"member": "Ga(NMe2)(OH)2 (Z = OH, hydroxo)", "PBE0-D3(BJ)": 1.795}, {"member": "Ga(NMe2)(OiPr)2 (Z = OiPr, isopropoxo)", "PBE0-D3(BJ)": 1.799}]}]}